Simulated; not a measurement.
{"formula": "FeSe2O5", "space_group": "C2/c", "property": "effective masses", "method": {"name": "r²SCAN+U without spin–orbit coupling or phonons, as the bare bands' conductivity masses, averaged over each edge's carriers at 300 K", "program": "The DFT code and BoltzTraP2 26.3.1"}, "notes": ["A carrier's mass is the harmonic mean over directions.", "The distance to the next band is the least at one k-point, among the states within 0.1 eV of the edge.", "The moments are held in their order, which a real crystal may have lost at 300 K. Another order, even of nearly the same energy, can halve or double a heavy mass.", "Values are capped at 50 mₑ. A heavier mass is only rough, and the interpolation's noise can make it far too light.", "These masses can depend strongly on the U, and with the same U two codes differed by a quarter in one of our tests. Real carriers in such a crystal may hop as small polarons, which are left out.", "The remaining notes are on the crystal's structure and ground state.", "In our tests on oxides, the gap in r²SCAN with a U missed measured ones by 0.5 eV on average, and was about as often too wide as too narrow.", "r²SCAN+U can choose the wrong magnetic order, or give one to a crystal that really has none."], "caution": "Some of these results are doubtful; see the notes after them.", "structure": {"cell": {"a": 7.942, "b": 10.76, "c": 5.896, "beta": 118.52}, "sites": [["Fe", "4e", 0, 0.0759, 0.25], ["Se", "8f", 0.1489, 0.3561, 0.1236], ["O", "4e", 0, 0.4234, 0.25], ["O", "8f", 0.1484, 0.0686, 0.6702], ["O", "8f", 0.188, 0.2113, 0.235]], "relaxed_in": "r²SCAN+U (U = 2.5 eV on Fe)", "starting_structure": "a guess, made by putting other elements into another crystal's structure, and relaxing or resizing it with learned potentials"}, "values": {"electron_mass_mₑ": 4.5, "electron_masses_by_direction_mₑ": {"at 16° from c": 2.5, "along b": 6.9, "at 16° from the normal to the bc plane": 7.7}, "electron_density_of_states_mass_mₑ": 5.8, "effective_density_of_conduction_states_at_300_K_per_cm3": 3.5e+20, "distance_to_the_next_conduction_band_of_its_spin_eV": 0.0, "hole_mass_mₑ": 14, "hole_masses_by_direction_mₑ": {"at 9° from the normal to the ab plane": 7.9, "at 9° from a": 12, "along b": "over 50"}, "hole_density_of_states_mass_mₑ": 9.0, "effective_density_of_valence_states_at_300_K_per_cm3": 6.8e+20, "distance_to_the_next_valence_band_of_its_spin_eV": 0.0}, "ground_state": {"method": "r²SCAN+U", "program": "dft", "energy_above_hull_meV_per_atom": 40, "magnetic_order": "antiferromagnetic"}, "notes_on_the_results": {"notes": ["Holes: 7.88 mₑ at 9° from the normal to the ab plane, 11.7 at 9° from a and 200 along b, with a harmonic mean of 13.8. Their density-of-states mass, with all bands and valleys, is 9.03 mₑ. At the edge's own wavevector, the next band of its spin lies 0.21 eV lower. Among the states within 0.1 eV of the edge, that vertical distance falls to zero.", "The magnetic cell is twice as large as the crystal's primitive cell. That folds the bands, so the next band can be the same one, brought from another wavevector."], "on_the_method": {"known_error": "We have no test on magnets or on bands as narrow as its electrons' and holes', whose masses depend strongly on the functional and the U, and whose real carriers often hop as small polarons."}}, "run_times": {"this_property": ["r²SCAN+U single point with band energies, 6 runs (32 atoms, 90 k-points, spin-polarised): from 19 s (bands at 1 k-point) to 3.7 min (bands at 320 k-points) on 16 vCPUs (AMD EPYC), summing to 11 min.", "BoltzTraP2, band interpolation and Boltzmann transport (32 atoms, 12 bands, 386 irreducible k-points): 5 s on 4 vCPUs (Intel Xeon).", "Together these used 3.0 vCPU-hours."]}}